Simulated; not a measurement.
{"formula": "Nb2Se9", "space_group": "P-1", "property": "pair of antisites", "of": {"defect": "Nb and Se on each other's sites", "charge": 0}, "method": {"name": "r²SCAN+rVV10 supercell, relaxed in a fixed cell", "program": "dft", "known_error": "It wasn't checked against measurement; in seven tests a larger cell changed it by up to 0.34 eV, and may change it by more where the two atoms aren't neighbours or leave their sites."}, "notes": ["Only the neutral defect was calculated, though in a crystal with a gap a charged one may cost less.", "An element's sites are numbered in the order in which the structure lists them."], "caution": "The crystal's structure or ground state is in some doubt; see the notes after the results.", "values": {"energy_to_exchange_two_nearby_atoms_eV": null}, "structure": {"cell": {"a": 8.213, "b": 8.351, "c": 8.464, "alpha": 98.83, "beta": 94.66, "gamma": 91.96}, "sites": [["Nb", "2i", 0.0838, 0.1375, 0.1023], ["Nb", "2i", 0.4109, 0.4022, 0.3626], ["Se", "2i", 0.0515, 0.5936, 0.7793], ["Se", "2i", 0.0759, 0.8405, 0.1747], ["Se", "2i", 0.1089, 0.2878, 0.4146], ["Se", "2i", 0.1666, 0.0258, 0.8104], ["Se", "2i", 0.2303, 0.4265, 0.0884], ["Se", "2i", 0.311, 0.6824, 0.5046], ["Se", "2i", 0.4046, 0.0954, 0.1913], ["Se", "2i", 0.4646, 0.3039, 0.6445], ["Se", "2i", 0.4734, 0.6889, 0.917]], "relaxed_in": "r²SCAN+rVV10", "starting_structure": "a calculated one from the Materials Project"}, "ground_state": {"method": "r²SCAN+rVV10", "program": "dft", "energy_above_hull_meV_per_atom": 0, "magnetic_order": "none"}, "notes_on_the_results": {"notes": ["Its energy isn't settled. Of the 41 atoms over 5.1 Å away, it moves 1 by more than the 0.5 Å that is allowed. The largest such move is Se's 0.68 Å, so the supercell may be too small for it, or the crystal unstable. A pair that lies 0.23 eV above the cheapest fails a check. Of the 39 atoms over 5.0 Å away, it moves 2 by more than the 0.5 Å that is allowed. The largest such move is Se's 0.59 Å, so the supercell may be too small for it, or the crystal unstable. In a supercell of 66 atoms that repeats every 11.9 Å, the calculation gave 3.35 eV for the exchange of Nb1–Se5 (2.68 Å). A lone swap's energy in this crystal may be very different, so nothing here counts as a value. A learned potential (PET-OMat) gave DFT its first guess.", "The remaining notes are on the crystal's structure and ground state.", "At its size, the gap in r²SCAN+rVV10 is typically 20 to 40% too narrow, by our tests, and can be under half the real one."]}, "run_times": {"this_property": ["The learned potential PET-OMat, relaxations of a supercell with an antisite pair, 2 runs (66 atoms): 1.7 min (15 defect positions) and 2.7 min (29 defect positions) on 16 vCPUs.", "r²SCAN+rVV10 relaxation in a fixed cell, 25 runs (66 atoms, 8 k-points): from 2.3 min (11 steps) to 13 min (spin-polarised, 21 steps) on 16 vCPUs (AMD EPYC), summing to 2.0 h.", "r²SCAN+rVV10 single point, 44 runs: from 10 s (22 atoms, 24 k-points) to 3.0 min (66 atoms, 8 k-points, spin-polarised) on 16 vCPUs (AMD EPYC), summing to 79 min.", "Together these used 54 vCPU-hours.", "Its runs, timed or not, include those on the perfect crystal."]}}